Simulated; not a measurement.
{"formula": "Fr2Ga2As2O", "space_group": "C2/m", "property": "refractive index and optical absorption", "method": {"name": "r²SCAN+rVV10 by independent particles, moved to HSE06's gap, without excitons, local fields, phonons or spin–orbit coupling", "program": "dft", "known_error": "In our tests on 54 crystals with direct gaps over 1.2 eV, it missed the refractive index measured below the gap by 3% on average, while Abbe numbers were about a quarter too high, and absorption near the edge was often only half the measured."}, "notes": ["The onsets share the error of HSE06's gap. In our tests on 150 semiconductors to which it gave 1 to 4 eV, HSE06 missed the measured gap by 0.3 eV on average, and was up to about 1 eV too narrow in ionic ones.", "Coordinates of k are in the reciprocal axes of the conventional cell.", "The remaining notes are on the crystal's structure and ground state.", "Nearly all the compounds of Fr from which the hull is built are copies of like elements' compounds, so a missing competing phase is likelier than usual.", "The gap in r²SCAN+rVV10 is typically 20 to 30% too narrow, by our tests."], "caution": "Some of these results are doubtful; see the notes after them.", "structure": {"cell": {"a": 12.348, "b": 4.112, "c": 8.678, "beta": 121.21}, "sites": [["Fr", "4i", 0.4325, 0, 0.6654], ["Ga", "4i", 0.167, 0, 0.0504], ["As", "4i", 0.207, 0, 0.7898], ["O", "2a", 0, 0, 0]], "relaxed_in": "r²SCAN+rVV10", "starting_structure": "a guess, made by putting other elements into another crystal's structure, with its cell estimated from like compounds, by learned potentials and a fit to DFT's volumes"}, "values": {"refractive_index_at_long_wavelengths": 2.62, "electronic_permittivity": 6.84, "refractive_index_at_589_nm": 2.99, "refractive_index_at_589_nm_by_polarisation": {"at 21° from a": 2.57, "at 11° from c": 2.93, "along b": 3.41}, "birefringence_at_long_wavelengths": 0.445, "birefringence_at_589_nm": 0.847, "abbe_number": null, "onset_of_direct_absorption_at_1_per_μm_eV": 1.9, "onset_above_band_gap_eV": 0.33, "onset_of_direct_absorption_at_10_per_μm_eV": 2.75, "direct_absorption_at_589_nm_per_μm": 3.9, "efficiency_of_an_ideal_solar_cell_0.5_μm_thick_by_direct_absorption_percent": 21.7}, "ground_state": {"method": "r²SCAN+rVV10", "program": "dft", "energy_above_hull_meV_per_atom": 0, "magnetic_order": "none"}, "notes_on_the_results": {"notes": ["Every transition is moved up by 0.38 eV, which makes the least direct gap 1.63 eV, as in HSE06. The band gap in HSE06 is 1.57 eV, and without phonons nothing is absorbed between the two.", "The transition across r²SCAN+rVV10's least direct gap, at the zone-boundary point k = (1, 0, −0.5), is forbidden or nearly so: its Kane energy 2|p|²/m is under 0.01 eV. The first transition at that point whose mean Kane energy is 1 eV or more lies 1.12 eV higher.", "Some polarisation reaches 1 per μm at 1.87 eV, and at 2.76 eV all of them do, a spread of 0.89 eV. The first polarisation lies perpendicular to the ab plane and the last along a, 88° apart.", "Up to 9 eV, the mean ε₂, smoothed by 0.1 eV, has peaks of 8.8 at 4.5 eV and 8.3 at 6.3 eV.", "Light of 589 nm lies above the direct gap, so the index there is the real part of a complex one, which we haven't tested and which can change fast with the wavelength. The mean index rises by 0.1509 from 656 to 486 nm, for an Abbe number of 13.2, which doesn't count, since the crystal absorbs at or near those wavelengths.", "Sunlight (AM1.5G) offers 26.6 mA/cm² above the band gap of 1.57 eV, of which a film 500 nm thick on a mirror, with no reflection at its front, absorbs 18.7 by direct transitions. With only the radiative loss of a perfect absorber with that gap, a film's efficiency would be 21.7%.", "Spin–orbit coupling, which is left out, narrows the least direct gap by 0.11 eV, and may move the onsets by as much."]}, "run_times": {"this_property": ["HSE06 single point with band energies (7 atoms, 81 k-points, bands at 6 k-points): 19 s on 16 vCPUs (Intel Xeon).", "r²SCAN+rVV10 single point with independent-particle optics, 2 runs (7 atoms, 108 k-points): 19 s (1 k-point for the optics, 12 empty bands) and 3.5 min (35 empty bands, k·p interpolation between the k-points) on 4 vCPUs (AMD EPYC).", "Together these used 20 vCPU-minutes."]}}